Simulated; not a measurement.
{"formula": "Cu2SBr2", "space_group": "C2/m", "property": "relaxed structure and formation energy", "method": {"name": "r²SCAN", "program": "dft", "known_error": "On oxides and halides in our tests, it missed measured formation enthalpies by 0.07 eV per atom and volumes by 1% on average. Its competing phases and elements may have used any of our builds. Put on one zero, their energies agreed within 0.13 meV per atom in nine of ten, but about one magnetic run in fifty ended in another state."}, "notes": ["A learned potential took the relaxation's first steps, and DFT finished it. No distortion of lower symmetry was looked for, except any that an order of spins or orbitals brings, so the crystal may be unstable against one.", "The hull is built from a list of measured and predicted phases of these elements, in the same method. Most of those were relaxed by a learned potential and then loosely by DFT, which in a few left the potential's cell as it was.", "In our tests the cohesive energies of 22 transition metals missed by 0.4 eV per atom on average, and a compound carries its elements' errors in proportion.", "The states at the Fermi level are averaged over about 0.1 eV.", "A label such as Cu1 counts that element's sites, in the structure's order.", "The formation energy is relative to fcc Cu, orthorhombic S₈ and solid Br₂.", "Our list of phases has no other structure of this formula, so none was compared.", "r²SCAN binds monovalent Cu in halides too weakly against divalent Cu and the metal, by 0.3 to 0.5 eV for each Cu atom in our tests against measurement. So it makes the real CuCl, CuBr and CuI unstable, and halides with less Cu too stable."], "structure": {"cell": {"a": 14.671, "b": 3.965, "c": 10.853, "beta": 131.63}, "sites": [["Cu", "4i", 0.0281, 0, 0.2887], ["Cu", "4i", 0.253, 0, 0.2326], ["S", "4i", 0.0647, 0, 0.1244], ["Br", "4i", 0.1811, 0, 0.8168], ["Br", "4i", 0.3792, 0, 0.5382]], "relaxed_in": "r²SCAN", "before_relaxation": {"source": "a calculated one from the Alexandria database", "space_group": "C2/m", "cell": {"a": 14.833, "b": 4.028, "c": 10.924, "beta": 131.7}, "sites": [["Cu", "4i", 0.0291, 0, 0.2902], ["Cu", "4i", 0.2529, 0, 0.2307], ["S", "4i", 0.065, 0, 0.1243], ["Br", "4i", 0.1804, 0, 0.8156], ["Br", "4i", 0.3792, 0, 0.539]]}}, "values": {"formation_energy_eV_per_atom": -0.327, "energy_above_hull_meV_per_atom": 56, "cohesive_energy_eV_per_atom": 3.01, "band_gap_eV": 0.0, "states_at_fermi_level_per_eV_per_atom": 0.55, "unenhanced_sommerfeld_coefficient_mJ_per_K2_per_mol_of_atoms": 1.3, "density_g_per_cm3": 4.49, "volume_Å3_per_atom": 23.59, "magnetic_order": "none", "dimensions_of_bonding": 3, "is_polar": false, "nearest_neighbours_Å": {"S–S": 2.02, "Cu–S": 2.17, "Cu–Br": 2.42}, "neighbours": {"Cu1": "1 S at 2.18 Å and 3 Br (2 at 2.43 and 1 at 2.46 Å) [CuSBr₃ tetrahedron, angles 104 to 122°]", "Cu2": "1 S at 2.17 Å and 3 Br (2 at 2.42 and 1 at 2.50 Å) [CuSBr₃ tetrahedron, angles 104 to 116°]", "S": "1 S at 2.02 Å and 2 Cu at 2.17 and 2.18 Å", "Br1": "3 Cu (2 at 2.42 and 1 at 2.46 Å)", "Br2": "3 Cu (2 at 2.43 and 1 at 2.50 Å)"}, "shortest_distances_of_other_pairs_Å": {"Cu–Cu": 3.73}, "lowest_mixture_of_other_formulas": [{"formula": "CuBr2", "space_group": "C2/m", "share_of_atoms": 0.6, "formation_energy_eV_per_atom": -0.443, "structure_is_from": "the Materials Project"}, {"formula": "CuS", "space_group": "R-3m", "share_of_atoms": 0.4, "formation_energy_eV_per_atom": -0.293, "structure_is_from": "our own calculations"}], "energy_above_that_mixture_meV_per_atom": 56}, "notes_on_the_results": {"notes": ["Through its 1 S and 3 Br, each Cu shares corners with 7 Cu (Cu–S/Br–Cu 109 to 124°).", "The CuS in the mixture lies 8 meV per atom below a measured form, which is in space group P6_3/mmc (COD 9009723).", "No lower state came from starting with parallel or opposed spins."]}, "run_times": {"relaxation_and_ground_state": ["The learned potential PET-MAD, first guess at the structure, which DFT may not use (10 atoms): 11 s on 4 vCPUs (AMD EPYC).", "r²SCAN single point, 11 runs: from 9 s (10 atoms, 160 k-points, light settings) to 82 s (20 atoms, 96 k-points, spin-polarised, light settings) on 4 vCPUs, summing to 7.5 min.", "r²SCAN single point, 5 runs (spin-polarised, light settings): from 9 s (10 atoms, 160 k-points) to 19 s (20 atoms, 80 k-points) on 16 vCPUs, summing to 65 s.", "r²SCAN single point (20 atoms, 96 k-points, spin-polarised, light settings): 3 s on one H100 GPU.", "r²SCAN relaxation (10 atoms, 180 k-points, 7 steps): 44 s on 4 vCPUs (Intel Xeon 6975P-C).", "r²SCAN single point with band energies (10 atoms, 180 k-points, bands at 270 k-points): 29 s on 4 vCPUs (AMD EPYC 9R45).", "Together these used 53 vCPU-minutes and 3 s of an H100."]}}